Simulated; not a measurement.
{"material": "amorphous Ge₂₄As₁₀Sb₈Te₅₈", "nominal_atomic_percent": {"As": 10.0, "Ge": 24.0, "Sb": 8.0, "Te": 58.0}, "how_its_cells_were_made": "A learned potential (a NEP) cooled 6 melts of about 100 atoms (starting temperature 1200 K) at 0.7 K/ps, under 0.3 GPa, and another, PET-MAD, annealed them. VASP, in r²SCAN+rVV10 without spin, then relaxed each glass's atoms and volume at 0 K. The melts were cooled under a load, which was chosen to bring six trial glasses near their measured densities. So fast a quench leaves more disorder than a real glass has, and the composition may really crystallise or unmix.", "cell": "Number 6 of 6. One cell's values scatter about the glass's.", "atoms_in_the_cell": {"As": 10, "Ge": 24, "Sb": 8, "Te": 58}, "structure": {"method": "A learned potential's quench, last relaxed in r²SCAN+rVV10 by our DFT code.", "cubic_cell_side_angstrom": 14.943, "positions_angstrom": {"As": [[8.15, 1.99, 0.35], [8.91, 3.65, 5.89], [0.88, 6.24, 4.45], [2.52, 6.43, 2.59], [5.47, 3.95, 2.44], [4.9, 4.76, 4.75], [9.46, 4.23, 2.91], [9.4, 13.73, 2.02], [0.2, 3.42, 1.74], [4.53, 7.09, 3.9]], "Ge": [[7.65, 2.3, 7.6], [5.11, 12.31, 0.92], [3.17, 12.42, 4.47], [10.26, 0.93, 1.1], [10.51, 4.72, 7.46], [9.5, 6.93, 7.78], [3.31, 7.97, 13.36], [6.31, 9.17, 6.33], [7.13, 5.39, 5.6], [11.4, 6.09, 12.27], [13.97, 4.29, 8.97], [13.07, 10.56, 1.09], [10.32, 14.64, 9.74], [6.42, 1.6, 11.52], [14.58, 6.96, 14.28], [14.25, 0.24, 14.54], [14.55, 8.43, 1.32], [12.24, 10.92, 4.47], [6.48, 12.19, 11.71], [7.76, 13.52, 13.45], [7.55, 2.65, 2.65], [8.75, 10.74, 8.48], [14.03, 8.53, 12.47], [10.35, 8.2, 13.09]], "Sb": [[6.51, 5.74, 12.74], [12.37, 1.68, 6.84], [4.17, 14.27, 8.01], [1.32, 12.67, 11.95], [13.55, 0.81, 10.8], [0.51, 12.13, 7.48], [7.07, 9.16, 14.73], [9.79, 14.05, 5.84]], "Te": [[10.24, 7.76, 5.36], [1.66, 5.81, 13.22], [3.12, 1.57, 9.42], [3.81, 8.08, 6.24], [12.13, 10.19, 13.26], [2.87, 11.87, 8.97], [3.97, 1.8, 2.38], [2.51, 3.07, 0.42], [11.79, 0.83, 13.87], [13.24, 8.92, 6.12], [2.77, 12.9, 1.94], [6.54, 3.46, 9.68], [9.69, 12.13, 10.47], [6.25, 14.6, 0.37], [8.04, 8.93, 12.07], [6.44, 10.69, 2.54], [1.2, 9.78, 11.53], [4.73, 11.06, 13.57], [2.34, 14.54, 5.74], [2.14, 8.9, 1.79], [2.94, 3.63, 7.45], [10.33, 8.81, 9.34], [4.86, 14.43, 11.34], [12.59, 5.28, 14.45], [13.62, 6.77, 3.14], [11.39, 2.46, 2.89], [14.79, 1.64, 8.33], [11.64, 13.49, 3.45], [14.86, 12.63, 14.43], [1.48, 5.39, 8.96], [7.01, 0.46, 4.08], [1.01, 3.6, 4.23], [8.89, 4.52, 0.28], [12.91, 4.89, 6.46], [0.78, 1.33, 12.61], [8.05, 14.7, 8.28], [5.26, 3.18, 13.26], [9.39, 11.2, 5.92], [10.86, 2.78, 9.18], [14.72, 0.86, 2.1], [5.36, 6.92, 0.2], [5.66, 11.87, 5.0], [14.57, 11.9, 3.52], [14.19, 9.82, 8.56], [13.18, 6.94, 10.54], [8.81, 0.74, 12.21], [4.59, 6.99, 11.12], [5.56, 1.75, 6.06], [9.64, 12.24, 14.82], [10.99, 9.58, 2.58], [9.51, 7.64, 0.54], [6.9, 6.67, 7.91], [12.05, 13.78, 7.49], [6.18, 10.57, 8.66], [9.46, 4.76, 11.28], [7.84, 7.27, 3.93], [1.46, 10.44, 5.16], [13.92, 12.97, 10.38]]}}, "density": {"method": "The volume that VASP's r²SCAN+rVV10 gave after the learned potential's quench.", "known_error": "It was about 4% under the measured density in 32 chalcogenide glasses and films.", "g_per_cm3": 5.41}, "thermal_conductivity": {"method": "Calculated by the harmonic theory of Allen and Feldman, in r²SCAN+rVV10 without spin, by our plane-wave PAW DFT code. That relaxed the cell's atoms again at its volume, to 0.003 eV/Å, and found its force constants by perturbation theory, at 300 eV and Γ. They were interpolated to 4×4×4 wavevectors. The long-ranged forces of the Born charges are left out in this cell, where the filled and empty levels at that k-point, which may be a defect's, lie within 0.5 eV, and the levels there are smeared by 0.05 eV. A mode's diffusivity sums its couplings to the others by the heat flux, and we gave that sum's delta function a Gaussian's standard deviation of 0.29 meV, which is four spacings of the lower half of the modes. The modes have Bose–Einstein statistics, and the structure is frozen at every temperature. Anharmonicity, the long free paths of sound waves, any electrons' heat and a film's interfaces are left out.", "known_error": "It usually reads low, and it failed its check on changes. For about 35 chalcogenide glasses and films at room temperature, it gave a median of about 0.75 of the measured value, and 0.6 to 1.15 for eight in ten. Most bulk selenides read about 0.7, as did Ge₂Sb₂Te₅, the best-measured film, while one laboratory's films and two Te-rich glasses mostly read high. It followed the changes among bulk Ge–Ga–Se glasses, but among like tellurides it did worse than assuming none. Other temperatures are unchecked, and many such glasses soften or crystallise below 600 K.", "at_300_k_w_per_m_k": 0.13, "along_x_y_and_z_at_300_k_w_per_m_k": [0.138, 0.13, 0.123], "by_temperature_w_per_m_k": {"100 K": 0.123, "150 K": 0.127, "200 K": 0.129, "250 K": 0.13, "300 K": 0.13, "400 K": 0.131, "500 K": 0.131, "600 K": 0.131}}, "run_times": ["r²SCAN+rVV10 relaxation, perturbation theory and Allen–Feldman sums in our DFT code (100 atoms): 2,837 s on 16 vCPUs (AMD EPYC)."]}